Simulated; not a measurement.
{"formula": "Sr2IrGe", "space_group": "Amm2", "property": "plasma frequency and Fermi velocity", "method": {"name": "r²SCAN", "program": "The DFT code and BoltzTraP2 26.3.1", "known_error": "In our tests on 28 metals, its plasma frequencies missed the measured ones by 13% in the median and were mostly too high, most of all in the magnets Fe and FeSn, at 1.7 and 2.6 times the measured."}, "notes": ["BoltzTraP2 interpolated the bands from 808 irreducible k-points. The sums over the Fermi surface are at 300 K, without spin–orbit coupling. The plasma frequency is Drude's, unscreened. All electrons are taken to have one mean free path λ, which isn't calculated. Correlations that make electrons heavier are left out."], "caution": "The crystal's structure or ground state is in some doubt; see the notes after the results.", "values": {"plasma_frequency_eV": 3.48, "rms_fermi_velocity_1e5_m_per_s": 5.28, "resistivity_times_mean_free_path_1e-16_ohm_m2": 22.7, "lowest_plasma_frequency_eV": 1.69, "highest_plasma_frequency_eV": 5.51, "resistivity_times_mean_free_path_along_best_axis_1e-16_ohm_m2": 9.66, "resistivity_times_mean_free_path_along_worst_axis_1e-16_ohm_m2": 79.4}, "structure": {"cell": {"a": 4.335, "b": 4.786, "c": 10.839}, "sites": [["Sr", "2a", 0, 0, 0], ["Sr", "2b", 0.5, 0, 0.2889], ["Ir", "2a", 0, 0, 0.694], ["Ge", "2b", 0.5, 0, 0.5963]], "relaxed_in": "r²SCAN", "starting_structure": "a calculated one from the Open Quantum Materials Database"}, "ground_state": {"method": "r²SCAN", "program": "dft", "energy_above_hull_meV_per_atom": 51, "magnetic_order": "none"}, "notes_on_the_results": {"notes": ["The plasma frequency is 5.51 eV along a, 1.79 along b and 1.69 along c, with a root mean square of 3.48. On their own k-mesh, these sums have 0.47 states per eV and atom at the Fermi level.", "The resistivity times λ is 9.66 × 10⁻¹⁶ Ω m² along a, 62.4 along b and 79.4 along c, with a harmonic mean of 22.7.", "The remaining notes are on the crystal's structure and ground state.", "Another structure of this formula, one from Alexandria in space group R3m, lies 6 meV per atom below the crystal."]}, "run_times": {"this_property": ["r²SCAN single point with band energies, 4 runs (4 atoms, 420 k-points): from 20 s (bands at 125 k-points) to 40 s (bands at 320 k-points) on 4 vCPUs (AMD EPYC), summing to 1.9 min.", "r²SCAN single point with band energies (4 atoms, 420 k-points, bands at 808 k-points): 13 s on 16 vCPUs (AMD EPYC).", "BoltzTraP2, band interpolation and Boltzmann transport, 3 runs (4 atoms, 3 bands): from 2 s (125 irreducible k-points) to 5 s (808 irreducible k-points) on 4 vCPUs (AMD EPYC), summing to 9 s.", "Together these used 12 vCPU-minutes."]}}